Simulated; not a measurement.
{"material": "amorphous SrO on 4H-SiC", "family": "amorphous insulators on GaN and silicon carbide", "design": {"channel": "4H-SiC", "host": "Sr", "guest": null, "share": 0.1, "nitrogen": 0}, "what": "one periodic stack of amorphous SrO and 4H-SiC(0001), with two interfaces", "formula": "Sr47C120H24O59Si120", "method": "Quenched from the melt with the learned potential PET-MAD, and partly relaxed in r²SCAN with the channel's inner planes held. The barriers use this stack's line-up, HSE06 edges for the channel, and dielectric-dependent PBE0 edges for the vibrating glass. The channel is two mirrored halves, whose backs are capped with hydrogen and face each other across a gap.", "check_against_measurements": {"summary": "Barriers for holes were compared with 18 photoemission values from three groups, mostly of simple oxides on GaN. A change of insulator within one group's values was 0.63 eV off, against 1.03 eV for predicting no change, but among the metal oxides alone it was hardly better than predicting no change. Barriers for electrons failed the same check (1.6 eV off, no better than no change), and oxynitrides, the interface's own dipole and the other properties are unchecked.", "properties": {"barrier for holes": {"bar": "missed, with an error in a change of 0.63 eV, where 0.5 was allowed and predicting no change gives 1.03", "least_change_taken_as_resolved": "0.65 eV"}}, "failed": {"barrier for electrons": "an error in a change of 1.63 eV, against a bar of 0.50 and 1.60 for predicting no change"}}, "caveats": ["The hybrid's gaps of these glasses can miss those of real films by about 2 eV either way. Silica's is 9.9 eV against a measured 8.9 (Afanas'ev and Stesmans, 2000), and MgO's barriers on GaN are 2.3 eV for holes and 0.1 for electrons, against a measured 1.2 and 2.8 (Supardan and colleagues, 2019)."], "caution": "Some of these results are doubtful; see the notes after them.", "quench_ps": 13.8, "barriers_ev": {"electrons": -1.759, "holes": 2.747}, "r2scan_gap_at_one_k_point_ev": 0.46, "largest_force_left_ev_angstrom": 0.126, "structure_from_learned_potential": {"lattice_angstrom": [[9.228, 5.328, 0.0], [-9.228, 5.328, 0.0], [0.0, 0.0, 51.99]], "sites_fractional": [["Si", 0.9997, 0.5007, 0.5284], ["Si", 0.1674, 0.8335, 0.5192], ["Si", 0.9997, 0.0013, 0.5283], ["Si", 0.1675, 0.3324, 0.5288], ["Si", 0.3356, 0.6697, 0.527], ["Si", 0.331, 0.165, 0.5285], ["Si", 0.5041, 0.5073, 0.5287], ["Si", 0.6689, 0.8405, 0.5278], ["Si", 0.4979, 0.9987, 0.5276], ["Si", 0.6652, 0.3368, 0.5287], ["Si", 0.8381, 0.6671, 0.5279], ["Si", 0.831, 0.1719, 0.5286], ["C", 0.1664, 0.6657, 0.5144], ["C", 0.334, 0.0017, 0.5143], ["C", 0.1664, 0.1662, 0.5156], ["C", 0.3339, 0.5011, 0.5157], ["C", 0.5008, 0.8351, 0.5146], ["C", 0.4977, 0.3348, 0.5161], ["C", 0.6719, 0.672, 0.5158], ["C", 0.8357, 0.0053, 0.5156], ["C", 0.6635, 0.1681, 0.5156], ["C", 0.834, 0.5002, 0.5152], ["C", 0.0005, 0.8354, 0.5145], ["C", 0.0016, 0.3354, 0.5159], ["Si", 0.1663, 0.6653, 0.4779], ["Si", 0.3345, 0.0014, 0.4779], ["Si", 0.1665, 0.1672, 0.4793], ["Si", 0.3336, 0.4997, 0.4793], ["Si", 0.5009, 0.8337, 0.4788], ["Si", 0.4994, 0.3339, 0.4796], ["Si", 0.6672, 0.6672, 0.4794], ["Si", 0.8339, 0.0015, 0.4793], ["Si", 0.6664, 0.167, 0.4793], ["Si", 0.8327, 0.4992, 0.4792], ["Si", 0.999, 0.8337, 0.478], ["Si", 0.9999, 0.3332, 0.4795], ["C", 0.1667, 0.5, 0.4667], ["C", 0.3333, 0.8333, 0.4667], ["C", 0.1667, 1.0, 0.4667], ["C", 0.3333, 0.3333, 0.4667], ["C", 0.5, 0.6667, 0.4667], ["C", 0.5, 0.1667, 0.4667], ["C", 0.6667, 0.5, 0.4667], ["C", 0.8333, 0.8333, 0.4667], ["C", 0.6667, 1.0, 0.4667], ["C", 0.8333, 0.3333, 0.4667], ["C", 0.0, 0.6667, 0.4667], ["C", 0.0, 0.1667, 0.4667], ["Si", 0.1667, 0.5, 0.4302], ["Si", 0.3333, 0.8333, 0.4302], ["Si", 0.1667, 1.0, 0.4302], ["Si", 0.3333, 0.3333, 0.4302], ["Si", 0.5, 0.6667, 0.4302], ["Si", 0.5, 0.1667, 0.4302], ["Si", 0.6667, 0.5, 0.4302], ["Si", 0.8333, 0.8333, 0.4302], ["Si", 0.6667, 1.0, 0.4302], ["Si", 0.8333, 0.3333, 0.4302], ["Si", 0.0, 0.6667, 0.4302], ["Si", 0.0, 0.1667, 0.4302], ["C", 0.1667, 0.6667, 0.4181], ["C", 0.3333, 0.0, 0.4181], ["C", 0.1667, 0.1667, 0.4181], ["C", 0.3333, 0.5, 0.4181], ["C", 0.5, 0.8333, 0.4181], ["C", 0.5, 0.3333, 0.4181], ["C", 0.6667, 0.6667, 0.4181], ["C", 0.8333, 0.0, 0.4181], ["C", 0.6667, 0.1667, 0.4181], ["C", 0.8333, 0.5, 0.4181], ["C", 0.0, 0.8333, 0.4181], ["C", 0.0, 0.3333, 0.4181], ["Si", 0.1667, 0.6667, 0.3818], ["Si", 0.3333, 0.0, 0.3818], ["Si", 0.1667, 0.1667, 0.3818], ["Si", 0.3333, 0.5, 0.3818], ["Si", 0.5, 0.8333, 0.3818], ["Si", 0.5, 0.3333, 0.3818], ["Si", 0.6667, 0.6667, 0.3818], ["Si", 0.8333, 0.0, 0.3818], ["Si", 0.6667, 0.1667, 0.3818], ["Si", 0.8333, 0.5, 0.3818], ["Si", 0.0, 0.8333, 0.3818], ["Si", 0.0, 0.3333, 0.3818], ["C", 1.0, 0.5, 0.3698], ["C", 0.1667, 0.8333, 0.3698], ["C", 0.0, 0.0, 0.3698], ["C", 0.1667, 0.3333, 0.3698], ["C", 0.3333, 0.6667, 0.3698], ["C", 0.3333, 0.1667, 0.3698], ["C", 0.5, 0.5, 0.3698], ["C", 0.6667, 0.8333, 0.3698], ["C", 0.5, 1.0, 0.3698], ["C", 0.6667, 0.3333, 0.3698], ["C", 0.8333, 0.6667, 0.3698], ["C", 0.8333, 0.1667, 0.3698], ["Si", 1.0, 0.5, 0.3334], ["Si", 0.1667, 0.8333, 0.3334], ["Si", 0.0, 0.0, 0.3334], ["Si", 0.1667, 0.3333, 0.3334], ["Si", 0.3333, 0.6667, 0.3334], ["Si", 0.3333, 0.1667, 0.3334], ["Si", 0.5, 0.5, 0.3334], ["Si", 0.6667, 0.8333, 0.3334], ["Si", 0.5, 1.0, 0.3334], ["Si", 0.6667, 0.3333, 0.3334], ["Si", 0.8333, 0.6667, 0.3334], ["Si", 0.8333, 0.1667, 0.3334], ["C", 0.1667, 0.6667, 0.3213], ["C", 0.3333, 0.0, 0.3213], ["C", 0.1667, 0.1667, 0.3213], ["C", 0.3333, 0.5, 0.3213], ["C", 0.5, 0.8333, 0.3213], ["C", 0.5, 0.3333, 0.3213], ["C", 0.6667, 0.6667, 0.3213], ["C", 0.8333, 0.0, 0.3213], ["C", 0.6667, 0.1667, 0.3213], ["C", 0.8333, 0.5, 0.3213], ["C", 0.0, 0.8333, 0.3213], ["C", 0.0, 0.3333, 0.3213], ["H", 0.1667, 0.6667, 0.3007], ["H", 0.3333, 0.0, 0.3007], ["H", 0.1667, 0.1667, 0.3007], ["H", 0.3333, 0.5, 0.3007], ["H", 0.5, 0.8333, 0.3007], ["H", 0.5, 0.3333, 0.3007], ["H", 0.6667, 0.6667, 0.3007], ["H", 0.8333, 0.0, 0.3007], ["H", 0.6667, 0.1667, 0.3007], ["H", 0.8333, 0.5, 0.3007], ["H", 0.0, 0.8333, 0.3007], ["H", 0.0, 0.3333, 0.3007], ["Si", 0.0017, 0.5038, 0.9984], ["Si", 0.1624, 0.8352, 0.9984], ["Si", 0.998, 0.0028, 0.9984], ["Si", 0.1738, 0.337, 0.9986], ["Si", 0.3355, 0.6706, 0.9981], ["Si", 0.3322, 0.1659, 0.0093], ["Si", 0.5003, 0.5059, 0.9998], ["Si", 0.6695, 0.837, 0.9982], ["Si", 0.5076, 0.0033, 0.9989], ["Si", 0.6585, 0.327, 0.9995], ["Si", 0.8292, 0.6638, 0.9982], ["Si", 0.8398, 0.178, 0.9986], ["C", 0.1679, 0.6713, 0.0111], ["C", 0.3352, 0.9993, 0.0118], ["C", 0.1654, 0.1671, 0.0126], ["C", 0.3344, 0.5043, 0.012], ["C", 0.5016, 0.835, 0.0115], ["C", 0.4978, 0.3361, 0.0132], ["C", 0.6677, 0.6695, 0.0118], ["C", 0.8342, 0.0055, 0.0112], ["C", 0.6686, 0.1685, 0.0124], ["C", 0.8298, 0.497, 0.011], ["C", 0.9968, 0.8339, 0.0112], ["C", 0.0074, 0.3394, 0.0115], ["Si", 0.1665, 0.667, 0.0475], ["Si", 0.3337, 0.9982, 0.0489], ["Si", 0.1649, 0.1669, 0.0492], ["Si", 0.3333, 0.5017, 0.0479], ["Si", 0.5008, 0.8334, 0.0477], ["Si", 0.5009, 0.3352, 0.0495], ["Si", 0.6671, 0.668, 0.0479], ["Si", 0.8328, 0.0005, 0.0475], ["Si", 0.6679, 0.1668, 0.0481], ["Si", 0.8332, 0.4994, 0.0476], ["Si", 0.9984, 0.8325, 0.0476], ["Si", 0.0015, 0.3349, 0.0477], ["C", 0.1667, 0.5, 0.0604], ["C", 0.3333, 0.8333, 0.0604], ["C", 0.1667, 1.0, 0.0604], ["C", 0.3333, 0.3333, 0.0604], ["C", 0.5, 0.6667, 0.0604], ["C", 0.5, 0.1667, 0.0604], ["C", 0.6667, 0.5, 0.0604], ["C", 0.8333, 0.8333, 0.0604], ["C", 0.6667, 1.0, 0.0604], ["C", 0.8333, 0.3333, 0.0604], ["C", 0.0, 0.6667, 0.0604], ["C", 0.0, 0.1667, 0.0604], ["Si", 0.1667, 0.5, 0.0969], ["Si", 0.3333, 0.8333, 0.0969], ["Si", 0.1667, 1.0, 0.0969], ["Si", 0.3333, 0.3333, 0.0969], ["Si", 0.5, 0.6667, 0.0969], ["Si", 0.5, 0.1667, 0.0969], ["Si", 0.6667, 0.5, 0.0969], ["Si", 0.8333, 0.8333, 0.0969], ["Si", 0.6667, 1.0, 0.0969], ["Si", 0.8333, 0.3333, 0.0969], ["Si", 0.0, 0.6667, 0.0969], ["Si", 0.0, 0.1667, 0.0969], ["C", 0.1667, 0.6667, 0.109], ["C", 0.3333, 0.0, 0.109], ["C", 0.1667, 0.1667, 0.109], ["C", 0.3333, 0.5, 0.109], ["C", 0.5, 0.8333, 0.109], ["C", 0.5, 0.3333, 0.109], ["C", 0.6667, 0.6667, 0.109], ["C", 0.8333, 0.0, 0.109], ["C", 0.6667, 0.1667, 0.109], ["C", 0.8333, 0.5, 0.109], ["C", 0.0, 0.8333, 0.109], ["C", 0.0, 0.3333, 0.109], ["Si", 0.1667, 0.6667, 0.1453], ["Si", 0.3333, 0.0, 0.1453], ["Si", 0.1667, 0.1667, 0.1453], ["Si", 0.3333, 0.5, 0.1453], ["Si", 0.5, 0.8333, 0.1453], ["Si", 0.5, 0.3333, 0.1453], ["Si", 0.6667, 0.6667, 0.1453], ["Si", 0.8333, 0.0, 0.1453], ["Si", 0.6667, 0.1667, 0.1453], ["Si", 0.8333, 0.5, 0.1453], ["Si", 0.0, 0.8333, 0.1453], ["Si", 0.0, 0.3333, 0.1453], ["C", 1.0, 0.5, 0.1573], ["C", 0.1667, 0.8333, 0.1573], ["C", 0.0, 0.0, 0.1573], ["C", 0.1667, 0.3333, 0.1573], ["C", 0.3333, 0.6667, 0.1573], ["C", 0.3333, 0.1667, 0.1573], ["C", 0.5, 0.5, 0.1573], ["C", 0.6667, 0.8333, 0.1573], ["C", 0.5, 1.0, 0.1573], ["C", 0.6667, 0.3333, 0.1573], ["C", 0.8333, 0.6667, 0.1573], ["C", 0.8333, 0.1667, 0.1573], ["Si", 1.0, 0.5, 0.1937], ["Si", 0.1667, 0.8333, 0.1937], ["Si", 0.0, 0.0, 0.1937], ["Si", 0.1667, 0.3333, 0.1937], ["Si", 0.3333, 0.6667, 0.1937], ["Si", 0.3333, 0.1667, 0.1937], ["Si", 0.5, 0.5, 0.1937], ["Si", 0.6667, 0.8333, 0.1937], ["Si", 0.5, 1.0, 0.1937], ["Si", 0.6667, 0.3333, 0.1937], ["Si", 0.8333, 0.6667, 0.1937], ["Si", 0.8333, 0.1667, 0.1937], ["C", 0.1667, 0.6667, 0.2058], ["C", 0.3333, 0.0, 0.2058], ["C", 0.1667, 0.1667, 0.2058], ["C", 0.3333, 0.5, 0.2058], ["C", 0.5, 0.8333, 0.2058], ["C", 0.5, 0.3333, 0.2058], ["C", 0.6667, 0.6667, 0.2058], ["C", 0.8333, 0.0, 0.2058], ["C", 0.6667, 0.1667, 0.2058], ["C", 0.8333, 0.5, 0.2058], ["C", 0.0, 0.8333, 0.2058], ["C", 0.0, 0.3333, 0.2058], ["H", 0.1667, 0.6667, 0.2264], ["H", 0.3333, 0.0, 0.2264], ["H", 0.1667, 0.1667, 0.2264], ["H", 0.3333, 0.5, 0.2264], ["H", 0.5, 0.8333, 0.2264], ["H", 0.5, 0.3333, 0.2264], ["H", 0.6667, 0.6667, 0.2264], ["H", 0.8333, 0.0, 0.2264], ["H", 0.6667, 0.1667, 0.2264], ["H", 0.8333, 0.5, 0.2264], ["H", 0.0, 0.8333, 0.2264], ["H", 0.0, 0.3333, 0.2264], ["O", 0.0092, 0.0213, 0.9679], ["Sr", 0.6556, 0.525, 0.8097], ["Sr", 0.2902, 0.8959, 0.7018], ["O", 0.4754, 0.9884, 0.5583], ["O", 0.9934, 0.4287, 0.7462], ["Sr", 0.2135, 0.4561, 0.7672], ["Sr", 0.477, 0.3677, 0.752], ["O", 0.6684, 0.5853, 0.7299], ["Sr", 0.6883, 0.5471, 0.8832], ["O", 0.5275, 0.8614, 0.7268], ["O", 0.3266, 0.6771, 0.5576], ["O", 0.0698, 0.1942, 0.784], ["O", 0.8964, 0.5215, 0.896], ["Sr", 0.9601, 0.1328, 0.5877], ["O", 0.8961, 0.9822, 0.7304], ["O", 0.5978, 0.3374, 0.6189], ["O", 0.8646, 0.6781, 0.5587], ["Sr", 0.7134, 0.715, 0.5853], ["O", 0.8439, 0.5002, 0.6799], ["O", 0.6831, 0.0287, 0.7821], ["O", 0.3375, 0.6704, 0.9666], ["O", 0.1628, 0.9426, 0.9035], ["O", 0.6159, 0.3044, 0.9695], ["Sr", 0.7399, 0.0065, 0.6971], ["Sr", 0.7102, 0.0358, 0.9402], ["O", 0.5674, 0.0936, 0.6729], ["O", 0.2708, 0.6681, 0.6766], ["O", 0.3279, 0.6904, 0.9078], ["O", 0.3239, 0.0509, 0.7917], ["O", 0.2905, 0.4138, 0.7282], ["Sr", 0.8779, 0.7431, 0.7001], ["O", 0.4121, 0.3684, 0.6718], ["Sr", 0.4782, 0.0178, 0.7565], ["Sr", 0.4036, 0.1317, 0.8825], ["Sr", 0.2208, 0.408, 0.6462], ["O", 0.512, 0.0053, 0.968], ["O", 0.1322, 0.9463, 0.6716], ["Sr", 0.8872, 0.1792, 0.7553], ["O", 0.9988, 0.9854, 0.5593], ["Sr", 0.9852, 0.9852, 0.8808], ["Sr", 0.621, 0.5509, 0.6445], ["O", 0.4997, 0.4977, 0.9691], ["O", 0.3935, 0.1416, 0.7252], ["O", 0.071, 0.7786, 0.7307], ["Sr", 0.074, 0.9611, 0.7588], ["Sr", 0.0937, 0.7045, 0.6439], ["Sr", 0.8683, 0.0159, 0.8137], ["Sr", 0.5084, 0.8636, 0.6479], ["O", 0.9963, 0.2446, 0.6778], ["Sr", 0.5893, 0.3133, 0.6943], ["Sr", 0.7952, 0.453, 0.9419], ["O", 0.0849, 0.0338, 0.8392], ["O", 0.6679, 0.8552, 0.5587], ["Sr", 0.9748, 0.8469, 0.9401], ["O", 0.6661, 0.3479, 0.5597], ["O", 0.6716, 0.8381, 0.967], ["O", 0.8237, 0.1822, 0.5595], ["O", 0.4254, 0.4652, 0.791], ["Sr", 0.267, 0.232, 0.8111], ["O", 0.0044, 0.5116, 0.9673], ["O", 0.5143, 0.5247, 0.5596], ["O", 0.3408, 0.912, 0.8553], ["O", 0.5884, 0.0868, 0.9015], ["O", 0.171, 0.1801, 0.6204], ["Sr", 0.8496, 0.5063, 0.591], ["O", 0.1661, 0.8522, 0.9675], ["Sr", 0.6029, 0.1588, 0.8135], ["Sr", 0.1922, 0.2002, 0.7008], ["O", 0.6675, 0.3633, 0.7815], ["Sr", 0.1588, 0.4795, 0.9406], ["Sr", 0.3945, 0.3338, 0.5882], ["O", 0.6979, 0.7965, 0.6725], ["Sr", 0.7734, 0.2774, 0.8735], ["O", 0.9075, 0.7477, 0.6184], ["Sr", 0.1746, 0.8843, 0.8226], ["Sr", 0.9533, 0.9668, 0.644], ["Sr", 0.8739, 0.5641, 0.7557], ["Sr", 0.338, 0.8676, 0.9386], ["O", 0.732, 0.0398, 0.6195], ["O", 0.4477, 0.5998, 0.6185], ["O", 0.8475, 0.2054, 0.9681], ["Sr", 0.8126, 0.2731, 0.6478], ["O", 0.6133, 0.3408, 0.8485], ["Sr", 0.3591, 0.1231, 0.6426], ["Sr", 0.0482, 0.4804, 0.7012], ["Sr", 0.1823, 0.5055, 0.5868], ["Sr", 0.6262, 0.161, 0.5878], ["Sr", 0.3908, 0.2721, 0.95], ["Sr", 0.682, 0.797, 0.7559], ["O", 0.0129, 0.5149, 0.5592], ["O", 0.8222, 0.6544, 0.9671], ["Sr", 0.4818, 0.8246, 0.5882], ["O", 0.7431, 0.0805, 0.8463], ["O", 0.3227, 0.8942, 0.6182], ["Sr", 0.4584, 0.6207, 0.7023], ["O", 0.5161, 0.3942, 0.9124], ["O", 0.7579, 0.8023, 0.901], ["O", 0.0195, 0.4626, 0.6228], ["O", 0.3205, 0.1403, 0.5593], ["Sr", 0.5434, 0.656, 0.9355], ["Sr", 0.1544, 0.9107, 0.5807], ["Sr", 0.1506, 0.7209, 0.8847], ["O", 0.1685, 0.3227, 0.5602], ["O", 0.8604, 0.776, 0.787], ["O", 0.1959, 0.3306, 0.968], ["Sr", 0.5417, 0.8898, 0.8734]]}, "structure_after_r2scan": {"lattice_angstrom": [[9.228, 5.328, 0.0], [-9.228, 5.328, 0.0], [0.0, 0.0, 51.99]], "sites_fractional": [["Si", 0.9998, 0.4999, 0.528], ["Si", 0.1659, 0.8305, 0.517], ["Si", 0.0016, 0.9986, 0.528], ["Si", 0.1659, 0.3295, 0.5289], ["Si", 0.3349, 0.6666, 0.527], ["Si", 0.3319, 0.1648, 0.5277], ["Si", 0.5019, 0.5035, 0.5286], ["Si", 0.6691, 0.838, 0.528], ["Si", 0.4946, 0.9937, 0.5273], ["Si", 0.6644, 0.3349, 0.5281], ["Si", 0.8368, 0.6642, 0.528], ["Si", 0.8304, 0.1695, 0.5289], ["C", 0.1667, 0.6639, 0.5142], ["C", 0.3327, 0.9995, 0.514], ["C", 0.1665, 0.1651, 0.5155], ["C", 0.3323, 0.4983, 0.5159], ["C", 0.5005, 0.8323, 0.5148], ["C", 0.498, 0.3337, 0.5158], ["C", 0.6704, 0.6692, 0.5161], ["C", 0.836, 0.0034, 0.516], ["C", 0.6619, 0.1649, 0.516], ["C", 0.8336, 0.4984, 0.5152], ["C", 0.9989, 0.8319, 0.5143], ["C", 0.0004, 0.3334, 0.5162], ["Si", 0.1664, 0.6647, 0.4776], ["Si", 0.3344, 0.0013, 0.4775], ["Si", 0.1665, 0.1673, 0.4792], ["Si", 0.3335, 0.4993, 0.4794], ["Si", 0.501, 0.8332, 0.4789], ["Si", 0.4993, 0.3339, 0.4794], ["Si", 0.667, 0.6666, 0.4795], ["Si", 0.8342, 0.0015, 0.4795], ["Si", 0.6661, 0.1662, 0.4794], ["Si", 0.8325, 0.4987, 0.4791], ["Si", 0.9984, 0.8331, 0.4776], ["Si", 0.9996, 0.3328, 0.4796], ["C", 0.1667, 0.5, 0.4667], ["C", 0.3333, 0.8333, 0.4667], ["C", 0.1667, 1.0, 0.4667], ["C", 0.3333, 0.3333, 0.4667], ["C", 0.5, 0.6667, 0.4667], ["C", 0.5, 0.1667, 0.4667], ["C", 0.6667, 0.5, 0.4667], ["C", 0.8333, 0.8333, 0.4667], ["C", 0.6667, 1.0, 0.4667], ["C", 0.8333, 0.3333, 0.4667], ["C", 0.0, 0.6667, 0.4667], ["C", 0.0, 0.1667, 0.4667], ["Si", 0.1667, 0.5, 0.4302], ["Si", 0.3333, 0.8333, 0.4302], ["Si", 0.1667, 1.0, 0.4302], ["Si", 0.3333, 0.3333, 0.4302], ["Si", 0.5, 0.6667, 0.4302], ["Si", 0.5, 0.1667, 0.4302], ["Si", 0.6667, 0.5, 0.4302], ["Si", 0.8333, 0.8333, 0.4302], ["Si", 0.6667, 1.0, 0.4302], ["Si", 0.8333, 0.3333, 0.4302], ["Si", 0.0, 0.6667, 0.4302], ["Si", 0.0, 0.1667, 0.4302], ["C", 0.1667, 0.6667, 0.4181], ["C", 0.3333, 0.0, 0.4181], ["C", 0.1667, 0.1667, 0.4181], ["C", 0.3333, 0.5, 0.4181], ["C", 0.5, 0.8333, 0.4181], ["C", 0.5, 0.3333, 0.4181], ["C", 0.6667, 0.6667, 0.4181], ["C", 0.8333, 0.0, 0.4181], ["C", 0.6667, 0.1667, 0.4181], ["C", 0.8333, 0.5, 0.4181], ["C", 0.0, 0.8333, 0.4181], ["C", 0.0, 0.3333, 0.4181], ["Si", 0.1667, 0.6667, 0.3818], ["Si", 0.3333, 0.0, 0.3818], ["Si", 0.1667, 0.1667, 0.3818], ["Si", 0.3333, 0.5, 0.3818], ["Si", 0.5, 0.8333, 0.3818], ["Si", 0.5, 0.3333, 0.3818], ["Si", 0.6667, 0.6667, 0.3818], ["Si", 0.8333, 0.0, 0.3818], ["Si", 0.6667, 0.1667, 0.3818], ["Si", 0.8333, 0.5, 0.3818], ["Si", 0.0, 0.8333, 0.3818], ["Si", 0.0, 0.3333, 0.3818], ["C", 1.0, 0.5, 0.3698], ["C", 0.1667, 0.8333, 0.3698], ["C", 0.0, 0.0, 0.3698], ["C", 0.1667, 0.3333, 0.3698], ["C", 0.3333, 0.6667, 0.3698], ["C", 0.3333, 0.1667, 0.3698], ["C", 0.5, 0.5, 0.3698], ["C", 0.6667, 0.8333, 0.3698], ["C", 0.5, 1.0, 0.3698], ["C", 0.6667, 0.3333, 0.3698], ["C", 0.8333, 0.6667, 0.3698], ["C", 0.8333, 0.1667, 0.3698], ["Si", 1.0, 0.5, 0.3334], ["Si", 0.1667, 0.8333, 0.3334], ["Si", 0.0, 0.0, 0.3334], ["Si", 0.1667, 0.3333, 0.3334], ["Si", 0.3333, 0.6667, 0.3334], ["Si", 0.3333, 0.1667, 0.3334], ["Si", 0.5, 0.5, 0.3334], ["Si", 0.6667, 0.8333, 0.3334], ["Si", 0.5, 1.0, 0.3334], ["Si", 0.6667, 0.3333, 0.3334], ["Si", 0.8333, 0.6667, 0.3334], ["Si", 0.8333, 0.1667, 0.3334], ["C", 0.1667, 0.6667, 0.3213], ["C", 0.3333, 0.0, 0.3213], ["C", 0.1667, 0.1667, 0.3213], ["C", 0.3333, 0.5, 0.3213], ["C", 0.5, 0.8333, 0.3213], ["C", 0.5, 0.3333, 0.3213], ["C", 0.6667, 0.6667, 0.3213], ["C", 0.8333, 0.0, 0.3213], ["C", 0.6667, 0.1667, 0.3213], ["C", 0.8333, 0.5, 0.3213], ["C", 0.0, 0.8333, 0.3213], ["C", 0.0, 0.3333, 0.3213], ["H", 0.1667, 0.6667, 0.3007], ["H", 0.3333, 0.0, 0.3007], ["H", 0.1667, 0.1667, 0.3007], ["H", 0.3333, 0.5, 0.3007], ["H", 0.5, 0.8333, 0.3007], ["H", 0.5, 0.3333, 0.3007], ["H", 0.6667, 0.6667, 0.3007], ["H", 0.8333, 0.0, 0.3007], ["H", 0.6667, 0.1667, 0.3007], ["H", 0.8333, 0.5, 0.3007], ["H", 0.0, 0.8333, 0.3007], ["H", 0.0, 0.3333, 0.3007], ["Si", 0.0039, 0.5049, 0.9989], ["Si", 0.1643, 0.8356, 0.9993], ["Si", 0.999, 0.0034, 0.9988], ["Si", 0.1744, 0.3343, 0.9994], ["Si", 0.3351, 0.6673, 0.9986], ["Si", 0.3318, 0.1651, 0.0099], ["Si", 0.5, 0.5024, 0.9997], ["Si", 0.669, 0.8361, 0.9984], ["Si", 0.5037, 0.0011, 0.9995], ["Si", 0.6583, 0.325, 0.9999], ["Si", 0.8283, 0.6616, 0.9985], ["Si", 0.8404, 0.1787, 0.9985], ["C", 0.1692, 0.6711, 0.0113], ["C", 0.3346, 0.9989, 0.0123], ["C", 0.1649, 0.1654, 0.0132], ["C", 0.3352, 0.5023, 0.0121], ["C", 0.501, 0.8334, 0.0113], ["C", 0.4984, 0.3348, 0.0132], ["C", 0.6669, 0.6682, 0.0114], ["C", 0.834, 0.0051, 0.0108], ["C", 0.668, 0.1663, 0.0122], ["C", 0.8303, 0.4958, 0.0109], ["C", 0.9964, 0.8327, 0.011], ["C", 0.0077, 0.3389, 0.0114], ["Si", 0.1668, 0.667, 0.0478], ["Si", 0.3336, 0.9984, 0.0494], ["Si", 0.165, 0.1664, 0.0495], ["Si", 0.3336, 0.5013, 0.0481], ["Si", 0.5008, 0.8332, 0.0477], ["Si", 0.5007, 0.3349, 0.0496], ["Si", 0.6667, 0.6676, 0.0478], ["Si", 0.8328, 0.0005, 0.0475], ["Si", 0.6679, 0.1663, 0.0481], ["Si", 0.8331, 0.499, 0.0476], ["Si", 0.9981, 0.8322, 0.0476], ["Si", 0.0016, 0.3348, 0.0478], ["C", 0.1667, 0.5, 0.0604], ["C", 0.3333, 0.8333, 0.0604], ["C", 0.1667, 1.0, 0.0604], ["C", 0.3333, 0.3333, 0.0604], ["C", 0.5, 0.6667, 0.0604], ["C", 0.5, 0.1667, 0.0604], ["C", 0.6667, 0.5, 0.0604], ["C", 0.8333, 0.8333, 0.0604], ["C", 0.6667, 1.0, 0.0604], ["C", 0.8333, 0.3333, 0.0604], ["C", 0.0, 0.6667, 0.0604], ["C", 0.0, 0.1667, 0.0604], ["Si", 0.1667, 0.5, 0.0969], ["Si", 0.3333, 0.8333, 0.0969], ["Si", 0.1667, 1.0, 0.0969], ["Si", 0.3333, 0.3333, 0.0969], ["Si", 0.5, 0.6667, 0.0969], ["Si", 0.5, 0.1667, 0.0969], ["Si", 0.6667, 0.5, 0.0969], ["Si", 0.8333, 0.8333, 0.0969], ["Si", 0.6667, 1.0, 0.0969], ["Si", 0.8333, 0.3333, 0.0969], ["Si", 0.0, 0.6667, 0.0969], ["Si", 0.0, 0.1667, 0.0969], ["C", 0.1667, 0.6667, 0.109], ["C", 0.3333, 0.0, 0.109], ["C", 0.1667, 0.1667, 0.109], ["C", 0.3333, 0.5, 0.109], ["C", 0.5, 0.8333, 0.109], ["C", 0.5, 0.3333, 0.109], ["C", 0.6667, 0.6667, 0.109], ["C", 0.8333, 0.0, 0.109], ["C", 0.6667, 0.1667, 0.109], ["C", 0.8333, 0.5, 0.109], ["C", 0.0, 0.8333, 0.109], ["C", 0.0, 0.3333, 0.109], ["Si", 0.1667, 0.6667, 0.1453], ["Si", 0.3333, 0.0, 0.1453], ["Si", 0.1667, 0.1667, 0.1453], ["Si", 0.3333, 0.5, 0.1453], ["Si", 0.5, 0.8333, 0.1453], ["Si", 0.5, 0.3333, 0.1453], ["Si", 0.6667, 0.6667, 0.1453], ["Si", 0.8333, 0.0, 0.1453], ["Si", 0.6667, 0.1667, 0.1453], ["Si", 0.8333, 0.5, 0.1453], ["Si", 0.0, 0.8333, 0.1453], ["Si", 0.0, 0.3333, 0.1453], ["C", 1.0, 0.5, 0.1573], ["C", 0.1667, 0.8333, 0.1573], ["C", 0.0, 0.0, 0.1573], ["C", 0.1667, 0.3333, 0.1573], ["C", 0.3333, 0.6667, 0.1573], ["C", 0.3333, 0.1667, 0.1573], ["C", 0.5, 0.5, 0.1573], ["C", 0.6667, 0.8333, 0.1573], ["C", 0.5, 1.0, 0.1573], ["C", 0.6667, 0.3333, 0.1573], ["C", 0.8333, 0.6667, 0.1573], ["C", 0.8333, 0.1667, 0.1573], ["Si", 1.0, 0.5, 0.1937], ["Si", 0.1667, 0.8333, 0.1937], ["Si", 0.0, 0.0, 0.1937], ["Si", 0.1667, 0.3333, 0.1937], ["Si", 0.3333, 0.6667, 0.1937], ["Si", 0.3333, 0.1667, 0.1937], ["Si", 0.5, 0.5, 0.1937], ["Si", 0.6667, 0.8333, 0.1937], ["Si", 0.5, 1.0, 0.1937], ["Si", 0.6667, 0.3333, 0.1937], ["Si", 0.8333, 0.6667, 0.1937], ["Si", 0.8333, 0.1667, 0.1937], ["C", 0.1667, 0.6667, 0.2058], ["C", 0.3333, 0.0, 0.2058], ["C", 0.1667, 0.1667, 0.2058], ["C", 0.3333, 0.5, 0.2058], ["C", 0.5, 0.8333, 0.2058], ["C", 0.5, 0.3333, 0.2058], ["C", 0.6667, 0.6667, 0.2058], ["C", 0.8333, 0.0, 0.2058], ["C", 0.6667, 0.1667, 0.2058], ["C", 0.8333, 0.5, 0.2058], ["C", 0.0, 0.8333, 0.2058], ["C", 0.0, 0.3333, 0.2058], ["H", 0.1667, 0.6667, 0.2264], ["H", 0.3333, 0.0, 0.2264], ["H", 0.1667, 0.1667, 0.2264], ["H", 0.3333, 0.5, 0.2264], ["H", 0.5, 0.8333, 0.2264], ["H", 0.5, 0.3333, 0.2264], ["H", 0.6667, 0.6667, 0.2264], ["H", 0.8333, 0.0, 0.2264], ["H", 0.6667, 0.1667, 0.2264], ["H", 0.8333, 0.5, 0.2264], ["H", 0.0, 0.8333, 0.2264], ["H", 0.0, 0.3333, 0.2264], ["O", 0.0131, 0.0247, 0.9682], ["Sr", 0.6304, 0.4516, 0.8103], ["Sr", 0.2572, 0.8339, 0.7014], ["O", 0.4623, 0.9758, 0.5582], ["O", 0.9726, 0.3715, 0.7473], ["Sr", 0.1891, 0.3897, 0.7675], ["Sr", 0.4535, 0.2977, 0.7527], ["O", 0.6433, 0.5255, 0.7323], ["Sr", 0.6382, 0.4795, 0.8841], ["O", 0.4927, 0.7839, 0.7296], ["O", 0.3244, 0.6714, 0.5579], ["O", 0.0368, 0.1357, 0.7864], ["O", 0.8618, 0.467, 0.8948], ["Sr", 0.9518, 0.111, 0.5871], ["O", 0.8576, 0.9237, 0.7347], ["O", 0.5518, 0.2812, 0.6189], ["O", 0.8615, 0.6728, 0.5589], ["Sr", 0.702, 0.6977, 0.5854], ["O", 0.8135, 0.4355, 0.6822], ["O", 0.6437, 0.9517, 0.7845], ["O", 0.3365, 0.6608, 0.9669], ["O", 0.1235, 0.8864, 0.9024], ["O", 0.6178, 0.3008, 0.9696], ["Sr", 0.7018, 0.9379, 0.7001], ["Sr", 0.6909, 0.0354, 0.9426], ["O", 0.5585, 0.0293, 0.6743], ["O", 0.2421, 0.6085, 0.6764], ["O", 0.3062, 0.6533, 0.9084], ["O", 0.2817, 0.982, 0.7916], ["O", 0.2677, 0.341, 0.7297], ["Sr", 0.8432, 0.672, 0.7006], ["O", 0.3821, 0.3082, 0.6727], ["Sr", 0.4361, 0.9386, 0.7578], ["Sr", 0.3638, 0.0752, 0.8835], ["Sr", 0.1937, 0.3598, 0.6464], ["O", 0.4978, 0.9996, 0.9683], ["O", 0.1042, 0.8892, 0.6716], ["Sr", 0.8491, 0.1219, 0.7589], ["O", 0.008, 0.979, 0.5589], ["Sr", 0.9378, 0.9144, 0.8805], ["Sr", 0.6008, 0.4996, 0.6442], ["O", 0.4987, 0.4872, 0.9687], ["O", 0.3758, 0.0736, 0.7257], ["O", 0.0412, 0.7197, 0.731], ["Sr", 0.0424, 0.8996, 0.7597], ["Sr", 0.0645, 0.6567, 0.6436], ["Sr", 0.8369, 0.9574, 0.8157], ["Sr", 0.48, 0.7877, 0.6488], ["O", 0.9756, 0.1906, 0.6776], ["Sr", 0.5594, 0.2413, 0.6931], ["Sr", 0.8032, 0.4465, 0.9439], ["O", 0.0471, 0.9703, 0.84], ["O", 0.6697, 0.8514, 0.5592], ["Sr", 0.9827, 0.8428, 0.9435], ["O", 0.664, 0.345, 0.5592], ["O", 0.6698, 0.838, 0.9667], ["O", 0.8215, 0.1784, 0.56], ["O", 0.4005, 0.3965, 0.7919], ["Sr", 0.2367, 0.1669, 0.8124], ["O", 0.0129, 0.519, 0.9676], ["O", 0.5084, 0.5144, 0.5598], ["O", 0.2986, 0.8401, 0.8539], ["O", 0.5512, 0.0267, 0.9019], ["O", 0.1454, 0.1368, 0.6209], ["Sr", 0.8457, 0.4921, 0.5896], ["O", 0.172, 0.8558, 0.9683], ["Sr", 0.5601, 0.0807, 0.8154], ["Sr", 0.1644, 0.1401, 0.6997], ["O", 0.6425, 0.2885, 0.7821], ["Sr", 0.149, 0.4572, 0.9421], ["Sr", 0.3768, 0.3217, 0.588], ["O", 0.6613, 0.7312, 0.6749], ["Sr", 0.7318, 0.2205, 0.8747], ["O", 0.8486, 0.6748, 0.623], ["Sr", 0.1244, 0.8136, 0.822], ["Sr", 0.9138, 0.9128, 0.6438], ["Sr", 0.8502, 0.5056, 0.7569], ["Sr", 0.3268, 0.8406, 0.9395], ["O", 0.7236, 0.9752, 0.6205], ["O", 0.4218, 0.5611, 0.6198], ["O", 0.8497, 0.2111, 0.9676], ["Sr", 0.7928, 0.2059, 0.6481], ["O", 0.5734, 0.2778, 0.8482], ["Sr", 0.3209, 0.0751, 0.64], ["Sr", 0.0188, 0.42, 0.7016], ["Sr", 0.1774, 0.4994, 0.5873], ["Sr", 0.6169, 0.1559, 0.5855], ["Sr", 0.3814, 0.2481, 0.9525], ["Sr", 0.6496, 0.7323, 0.7583], ["O", 0.0164, 0.5192, 0.559], ["O", 0.8189, 0.6481, 0.9672], ["Sr", 0.4828, 0.8178, 0.5882], ["O", 0.7155, 0.0279, 0.8474], ["O", 0.2831, 0.8407, 0.6159], ["Sr", 0.4327, 0.5501, 0.7038], ["O", 0.4573, 0.3061, 0.909], ["O", 0.6951, 0.7352, 0.8936], ["O", 0.9942, 0.4123, 0.6224], ["O", 0.3273, 0.1401, 0.5586], ["Sr", 0.5306, 0.6502, 0.9378], ["Sr", 0.1777, 0.898, 0.5751], ["Sr", 0.121, 0.6711, 0.8856], ["O", 0.1645, 0.317, 0.5605], ["O", 0.8499, 0.7035, 0.7901], ["O", 0.1978, 0.3226, 0.9689], ["Sr", 0.5093, 0.8246, 0.8754]]}, "definitions": "The barrier for holes is the channel's valence edge less the insulator's, and that for electrons is the insulator's conduction edge less the channel's. By our own rule, the glass's valence edge passes over one filled level for every 20 anions, which in oxides usually puts it 0.2 to 0.7 eV under the highest, and with nitrogen can put it further. Its conduction edge passes over up to as many empty levels that are spread over fewer than ten atoms.", "notes_on_the_results": {"known_limit": "Against 12 measured cases on GaN and SiC, ten of this method's conduction edges were within about 0.8 eV, as often high as low. MgO's was about 3 eV too low, and that of an oxide of Al and Ti 1.5 eV too high. So a change in the barrier for electrons between insulators was no better than predicting none. "}, "run_times": ["r²SCAN and HSE06 on the channel's crystal (8 atoms): 8 s on 16 vCPUs (Intel Xeon).", "melt, quench and vibrations of the glass with PET-MAD, 6 runs (100 atoms): 852 to 1,405 s each on 4 vCPUs (AMD EPYC, Intel Xeon).", "r²SCAN relaxation of the glass in the DFT code, 6 runs (100 atoms): 129 to 1,080 s each on 16 vCPUs (AMD EPYC, Intel Xeon).", "levels of the glass in the DFT code, once with HSE06 and twice with dielectric-dependent PBE0, 6 runs (100 atoms): 289 to 394 s each on 16 vCPUs (AMD EPYC, Intel Xeon).", "melt and quench of the insulator on the channel with PET-MAD, 10 runs (274 atoms): 671 to 1,560 s each on 16 vCPUs (AMD EPYC, Intel Xeon).", "r²SCAN relaxation of the stack in the DFT code, 10 runs (370 atoms): 240 to 787 s each on 16 vCPUs (AMD EPYC, Intel Xeon)."]}